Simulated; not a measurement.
{"formula": "BaNbV2O8", "space_group": "P-3m1", "property": "band gap", "method": {"name": "HSE06, without phonons or spin–orbit coupling", "program": "dft", "known_error": "In our tests HSE06 and r²SCAN disagreed on which magnets are half-metals, as on Co₂MnSi and Co₂FeSi, and we have no test of one spin's gap against measurement."}, "notes": ["HSE06 exaggerates a metal's splitting of the spins, and can make a half-metal of one that really has no such gap, or no moments.", "The calculation keeps the crystal's symmetry, so it could miss a gap that needs orbitals or charges to order, or atoms to pair.", "Spin–orbit coupling, which is left out, can open a gap in a partly filled 4d or 5d shell.", "An atomic sphere holds only a third to three quarters of a 4d or 5d ion's spin.", "The remaining notes are on the crystal's structure and ground state.", "r²SCAN+U can choose the wrong magnetic order, or give one to a crystal that really has none."], "caution": "The crystal's structure or ground state is in some doubt; see the notes after the results.", "values": {"band_gap_eV": 0.0, "gap_of_one_spin_eV": 4.49, "sizes_of_the_largest_moments_within_atomic_spheres_μB": {"V": 0.24, "Nb": 0.23}}, "structure": {"cell": {"a": 5.579, "c": 7.213}, "sites": [["Ba", "1a", 0, 0, 0], ["Nb", "1b", 0, 0, 0.5], ["V", "2d", "1/3", "2/3", 0.2515], ["O", "2d", "1/3", "2/3", 0.0228], ["O", "6i", 0.1621, 0.8379, 0.3308]], "relaxed_in": "r²SCAN+U (U = 1 eV on V)", "starting_structure": "a calculated one from the Alexandria database"}, "ground_state": {"method": "r²SCAN+U", "program": "dft", "energy_above_hull_meV_per_atom": 64, "band_gap_eV": 0.0, "magnetic_order": "ferromagnetic", "kind_of_order_is_decided_in_this_method": false}, "notes_on_the_results": {"notes": ["It is a half-metal in HSE06: the minority spin has a gap of 4.49 eV, with the Fermi level about 4.0 eV above the gap's lower edge.", "In r²SCAN+U it is a half-metal too.", "The remaining notes are on the crystal's structure and ground state.", "The magnetic order is undecided, since the lowest states are too close to rank with confidence.", "The Nb and V ions lie on a symmetry axis and, by a rough count from the net moment, may have their d level partly filled, and no run started from a Jahn–Teller distortion that alternates from ion to ion. So r²SCAN+U could have missed a gap that needs such a distortion, or an order of the orbitals or charges.", "The ground state's Fermi level lies about 0.6 eV above a gap of about 2.5 eV, with 1 electron between them for every 12 atoms.", "The crystal comes out as a metal with its U, which suits insulators: a U favours moments, and an order of charges or orbitals that would open a gap can be missed."]}, "run_times": {"this_property": ["HSE06 single point with band energies, 2 runs (12 atoms, 100 k-points, bands at 6 k-points, spin-polarised): 68 to 91 s each on 16 vCPUs (AMD EPYC).", "PBEsol+U single point, 2 runs (12 atoms, 18 k-points, spin-polarised): 7 s each on 4 vCPUs (AMD EPYC).", "PBEsol+U search for the lowest filling of the orbitals (12 atoms, 18 k-points, spin-polarised, light settings): 2.1 min on 4 vCPUs (AMD EPYC).", "Together these used 52 vCPU-minutes."]}}